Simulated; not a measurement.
{"formula": "Na2Fe(HPO3)2", "space_group": "Pnma", "property": "band gap", "method": {"name": "HSE06, without phonons or spin–orbit coupling", "program": "dft", "known_error": "In our tests on 44 magnetic insulators of 3d metals, HSE06 missed the measured gap, mostly an edge of absorption, by 0.7 eV on average, and was usually too wide."}, "notes": ["Whether the gap is direct is judged in the zone of the magnetic cell, which is twice as large as the crystal's primitive cell and folds its bands.", "Excitations within a partly filled d shell can absorb light far below this gap.", "The remaining notes are on the crystal's structure and ground state.", "r²SCAN+U can choose the wrong magnetic order, or give one to a crystal that really has none."], "structure": {"cell": {"a": 12.046, "b": 5.466, "c": 9.208}, "sites": [["Na", "4c", 0.0953, 0.25, 0.2289], ["Na", "4c", 0.2199, 0.25, 0.8241], ["Fe", "4c", 0.3377, 0.25, 0.1365], ["H", "4c", 0.0775, 0.25, 0.4982], ["H", "4c", 0.4323, 0.25, 0.4902], ["P", "4c", 0.0161, 0.25, 0.6274], ["P", "4c", 0.3159, 0.25, 0.5047], ["O", "4c", 0.2661, 0.25, 0.3526], ["O", "4c", 0.3942, 0.25, 0.9151], ["O", "8d", 0.0517, 0.0211, 0.7113], ["O", "8d", 0.2119, 0.5176, 0.0899]], "relaxed_in": "r²SCAN+U (U = 2.5 eV on Fe)", "starting_structure": "a measured one from the Crystallography Open Database"}, "values": {"band_gap_eV": 4.1, "gap_type": "direct", "least_direct_gap_eV": 4.1, "sizes_of_the_largest_moments_within_atomic_spheres_μB": {"Fe": 3.5}}, "ground_state": {"method": "r²SCAN+U", "program": "dft", "energy_above_hull_meV_per_atom": 0, "band_gap_eV": 3.38, "magnetic_order": "antiferromagnetic"}, "run_times": {"this_property": ["HSE06 single point with band energies (104 atoms, 4 k-points, bands at 1 k-point, spin-polarised): 2.9 min on 32 vCPUs (AMD EPYC)."]}}